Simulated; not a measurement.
{"formula": "Rb2SeI2Cl4", "space_group": "I4/m", "property": "relaxed structure and formation energy", "method": {"name": "r²SCAN+rVV10", "program": "dft"}, "notes": ["The values with spin–orbit coupling rest on a further run, with no atom moved. All the others leave it out.", "The hull is built from a list of measured and predicted phases of these elements, in the same method. Most of those were relaxed by a learned potential and then loosely by DFT, which in a few left the potential's cell as it was.", "The formation energy is relative to bcc Rb, trigonal Se, solid I₂ and Cl₂ molecules.", "Our list of phases has no other structure of this formula, so none was compared.", "The gap of a halide in r²SCAN+rVV10 is typically 25 to 35% too narrow, by our tests.", "With spin–orbit coupling a gap in r²SCAN+rVV10 is usually too narrow, so it needn't be nearer the real one than the gap without."], "values": {"formation_energy_eV_per_atom": -1.175, "energy_above_hull_meV_per_atom": 37, "cohesive_energy_eV_per_atom": 2.57, "band_gap_eV": 1.62, "gap_is_direct": false, "least_direct_gap_eV": 1.93, "density_g_per_cm3": 3.71, "volume_Å3_per_atom": 32.08, "magnetic_order": "none", "formation_energy_with_spin_orbit_eV_per_atom": -1.173, "band_gap_with_spin_orbit_eV": 1.44, "least_direct_gap_with_spin_orbit_eV": 1.71, "dimensions_of_bonding": 3, "is_polar": false, "nearest_neighbours_Å": {"Se–Cl": 2.42, "Se–I": 2.79, "Rb–Cl": 3.53}, "neighbours": {"Rb": "8 Cl (4 at 3.53 and 4 at 3.85 Å) and 4 I at 3.79 Å [RbCl₈I₄ cuboctahedron]", "Se": "4 Cl at 2.42 Å and 2 I at 2.79 Å [SeCl₄I₂ octahedron]", "I": "1 Se at 2.79 Å and 4 Rb at 3.79 Å", "Cl": "1 Se at 2.42 Å and 4 Rb (2 at 3.53 and 2 at 3.85 Å)"}, "lowest_mixture_of_other_formulas": [{"formula": "Rb2SeCl6", "space_group": "Fm-3m", "share_of_atoms": 0.5, "formation_energy_eV_per_atom": -1.407, "structure_is_from": "the Materials Project"}, {"formula": "RbCl", "space_group": "Pm-3m", "share_of_atoms": 0.222, "formation_energy_eV_per_atom": -2.282, "structure_is_from": "the Materials Project"}, {"formula": "SeI3", "space_group": "C2/m", "share_of_atoms": 0.222, "formation_energy_eV_per_atom": -0.006, "structure_is_from": "OQMD"}, {"formula": "I2", "share_of_atoms": 0.056}], "energy_above_that_mixture_meV_per_atom": 37}, "structure": {"cell": {"a": 7.555, "c": 10.117}, "sites": [["Rb", "4d", 0, 0.5, 0.25], ["Se", "2a", 0, 0, 0], ["I", "4e", 0, 0, 0.2762], ["Cl", "8h", 0.2048, 0.2466, 0]], "relaxed_in": "r²SCAN+rVV10", "before_relaxation": {"source": "a calculated one, made by putting other elements into a structure from the Materials Project or the Crystallography Open Database and relaxing it with the learned potential PET-OMat", "space_group": "I4/m", "cell": {"a": 7.717, "c": 11.035}, "sites": [["Rb", "4d", 0, 0.5, 0.25], ["Se", "2a", 0, 0, 0], ["I", "4e", 0, 0, 0.2571], ["Cl", "8h", 0.1617, 0.2717, 0]]}}, "notes_on_the_results": {"notes": ["DFT reaches this structure both by itself and after a learned potential has taken the relaxation's first steps. No distortion of lower symmetry was looked for, except any that an order of spins or orbitals brings, so the crystal may be unstable against one.", "The RbCl in the mixture lies 5 meV per atom below its usual form, which is in space group Fm-3m (COD 9009736).", "No moments survive from a start with parallel spins.", "The band gap is indirect, from the zone-boundary point k = (0, 0, 1) to the zone-boundary point k = (0.5, 0, 0.5). The least direct gap lies at the zone-boundary point k = (0.5, 0, 0.5). Here k is in the reciprocal axes of the conventional cell."], "on_the_method": {"known_error": "On compounds with a large volume per atom in our tests, it missed measured formation enthalpies by 0.06 eV per atom and volumes by 1.7% on average. Its competing phases and elements may have used any of our builds. Put on one zero, their energies agreed within 0.13 meV per atom in nine of ten, but about one magnetic run in fifty ended in another state."}}, "run_times": {"relaxation_and_ground_state": ["The learned potential PET-MAD, first guess at the structure, which DFT may not use (9 atoms): 19 s on 4 vCPUs (Intel Xeon).", "r²SCAN+rVV10 single point, 4 runs (9 atoms): from 7 s (3×3×3 k-mesh) to 14 s (3×3×3 k-mesh, spin-polarised) on 4 vCPUs (Intel Xeon), summing to 46 s.", "r²SCAN+rVV10 relaxation, 3 runs (9 atoms, 3×3×3 k-mesh): from 10 s (2 steps) to 28 s (6 steps) on 4 vCPUs (Intel Xeon), summing to 56 s.", "r²SCAN+rVV10 single point with band energies, 2 runs (9 atoms, 3×3×3 k-mesh): 16 s (bands at 46 k-points) and 24 s (bands at 39 k-points) on 4 vCPUs (Intel Xeon).", "r²SCAN+rVV10+SOC single point with band energies, 2 runs (9 atoms, 3×3×3 k-mesh): 9 s (bands at 8 k-points) and 14 s (with a search for the band edges over many further k-points) on 16 vCPUs (Intel Xeon).", "Together these used 17 vCPU-minutes."]}}